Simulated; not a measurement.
{"formula": "Na2SiO2(OH)2·5H2O", "space_group": "P2_1", "property": "one free layer's structure and bands, and the energy to peel it off the crystal", "method": {"name": "r²SCAN+rVV10, with HSE06 for the gap that is marked so", "program": "dft", "known_error": "In our tests its exfoliation energies lay within the wide scatter of measurements for three crystals and 35% under the one measurement for a fourth, the gaps of 11 monolayers were on average a fifth narrower than tunnelling spectra give on a substrate (which itself narrows them), and the ionisation energies of three dichalcogenides were within 0.15 eV of the usual values on a substrate, so that with the narrow gaps their affinities came out 0.4 to 0.6 eV too large, while wide-gap BN's ionisation energy was 1.5 eV too small. Those tests were all without HSE06."}, "notes": ["The layers touch through hydrogen atoms and may be held by hydrogen bonds, which hold none of the crystals in our tests.", "The layer's values leave out spin–orbit coupling.", "The shortest contact between the crystal's layers is H–O.", "The layer was relaxed with about 14 Å of vacuum between its images, keeping its symmetry, and wasn't tested for distortions or unstable vibrations. Its cell is converged to about 0.3% by its stress, with any steps made between relaxations in fixed cells.", "The space group and the ground state are the bulk crystal's, as are the sizes of the errors in the later notes, though their warnings about the method hold for the layer too.", "The remaining notes are on the crystal's structure and ground state.", "The gap in r²SCAN+rVV10 is typically 20 to 30% too narrow, by our tests."], "caution": "Some of these results are doubtful; see the notes after them.", "values": {"exfoliation_energy_meV_per_Å2": null, "exfoliation_energy_without_relaxing_the_layer_meV_per_Å2": 173.9, "layer_band_gap_eV": null, "layer_spacing_in_the_crystal_Å": 5.87, "shortest_contact_between_layers_Å": 1.56}, "structure": {"free_layer": {"layer_group_in_its_standard_setting": "p2_111", "cell": {"a": 5.889, "b": 11.352, "gamma": 90.0}, "columns": ["element", "x", "y", "height_Å"], "atoms": [["Na", 0.3769, 0.4079, -0.639], ["Na", 0.5512, 0.0705, -0.104], ["Na", 0.0512, 0.9295, 0.104], ["Na", 0.8769, 0.5921, 0.639], ["H", 0.5686, 0.8135, -4.164], ["H", 0.9155, 0.0947, -3.541], ["H", 0.2933, 0.5476, -3.197], ["H", 0.2137, 0.0091, -2.234], ["H", 0.8651, 0.0211, -2.214], ["H", 0.4201, 0.6259, -2.138], ["H", 0.7138, 0.4931, -1.879], ["H", 0.027, 0.2197, -1.584], ["H", 0.922, 0.7848, -1.225], ["H", 0.8674, 0.3976, -1.161], ["H", 0.177, 0.7383, -1.088], ["H", 0.0233, 0.2662, -0.071], ["H", 0.5233, 0.7338, 0.071], ["H", 0.677, 0.2617, 1.088], ["H", 0.3674, 0.6024, 1.161], ["H", 0.422, 0.2152, 1.225], ["H", 0.527, 0.7803, 1.584], ["H", 0.2138, 0.5069, 1.879], ["H", 0.9201, 0.3741, 2.138], ["H", 0.3651, 0.9789, 2.214], ["H", 0.7137, 0.9909, 2.234], ["H", 0.7933, 0.4524, 3.197], ["H", 0.4155, 0.9053, 3.541], ["H", 0.0686, 0.1864, 4.164], ["Si", 0.518, 0.876, -2.06], ["Si", 0.018, 0.124, 2.06], ["O", 0.5119, 0.882, -3.714], ["O", 0.9627, 0.0882, -2.624], ["O", 0.4007, 0.5422, -2.478], ["O", 0.3189, 0.9728, -1.597], ["O", 0.4525, 0.7486, -1.481], ["O", 0.7501, 0.9268, -1.44], ["O", 0.0612, 0.288, -1.024], ["O", 0.7609, 0.4636, -1.016], ["O", 0.0232, 0.7367, -0.676], ["O", 0.5232, 0.2633, 0.676], ["O", 0.2609, 0.5364, 1.016], ["O", 0.5612, 0.712, 1.024], ["O", 0.2501, 0.0732, 1.44], ["O", 0.9525, 0.2514, 1.481], ["O", 0.8189, 0.0272, 1.597], ["O", 0.9007, 0.4578, 2.478], ["O", 0.4627, 0.9118, 2.624], ["O", 0.0119, 0.118, 3.714]], "relaxed_in": "r²SCAN+rVV10"}, "bulk_crystal": {"cell": {"a": 6.234, "b": 5.846, "c": 11.189, "beta": 101.89}, "sites": [["Na", "2a", 0.0754, 0, 0.1348], ["Na", "2a", 0.431, 0.0289, 0.3842], ["H", "2a", 0.0272, 0.2352, 0.6867], ["H", "2a", 0.0311, 0.4798, 0.6267], ["H", "2a", 0.0962, 0.4131, 0.2721], ["H", "2a", 0.1563, 0.7348, 0.498], ["H", "2a", 0.1876, 0.7992, 0.6366], ["H", "2a", 0.2912, 0.2797, 0.0075], ["H", "2a", 0.3038, 0.414, 0.2076], ["H", "2a", 0.3168, 0.6562, 0.9935], ["H", "2a", 0.3381, 0.1132, 0.6334], ["H", "2a", 0.4297, 0.5452, 0.3758], ["H", "2a", 0.4292, 0.5284, 0.8456], ["H", "2a", 0.462, 0.7873, 0.1605], ["Si", "2a", 0.2913, 0.9841, 0.8729], ["O", "2a", 0.067, 0.8708, 0.343], ["O", "2a", 0.166, 0.0088, 0.7329], ["O", "2a", 0.1856, 0.1815, 0.9531], ["O", "2a", 0.2011, 0.6707, 0.5801], ["O", "2a", 0.2285, 0.7265, 0.9163], ["O", "2a", 0.2438, 0.3479, 0.2755], ["O", "2a", 0.4486, 0.1426, 0.5841], ["O", "2a", 0.4543, 0.9496, 0.1835], ["O", "2a", 0.4457, 0.5133, 0.1023]], "relaxed_in": "r²SCAN+rVV10", "starting_structure": "a measured one from the Crystallography Open Database"}}, "ground_state": {"method": "r²SCAN+rVV10", "program": "dft", "energy_above_hull_meV_per_atom": 0, "magnetic_order": "none"}, "notes_on_the_results": {"notes": ["As the free layer relaxes it breaks or forms bonds (H–O goes from 0.97 to 4.18 Å), so it's no longer the crystal's layer. So the relaxed layer's figures are unreliable, and none is given as a value. Its structure is given as its runs left it.", "The layer changes its shape when it's freed, with atoms moving by up to 5.1 Å.", "In the search for a better stacking of the layers, at least one stacking formed or broke a bond as its atoms relaxed, and is counted as it was before that.", "The layer's gap comes out indirect, with its valence top at S and its conduction bottom at Γ, but by under 0.1 eV, too little for the method to settle.", "In HSE06, by the DFT code, at the same positions and without spin–orbit coupling, the layer's gap is 5.61 eV, direct or nearly so. The crystal's gap in HSE06 is 6.64 eV.", "The lowest empty level lies so near the vacuum's that it may be a diffuse state, which spreads out from the layer's faces. Its depth, and so the gap and the affinity, can depend much on the functional."]}, "run_times": {"this_property": ["r²SCAN+rVV10 single point, 22 runs (48 atoms): from 11 s to 23 s (both of those: 40 k-points) on 16 vCPUs (AMD EPYC), summing to 5.6 min.", "r²SCAN+rVV10 relaxation in a fixed cell, 8 runs (48 atoms): from 24 s (8 k-points, cell with vacuum, 7 steps) to 2.0 min (8 k-points, cell with vacuum, 50 steps) on 16 vCPUs (AMD EPYC), summing to 8.5 min.", "r²SCAN+rVV10 single point with band energies, 2 runs (48 atoms, 8 k-points, cell with vacuum): 32 s (bands at 20 k-points) and 59 s (bands at 44 k-points) on 16 vCPUs (AMD EPYC).", "HSE06 single point with band energies (48 atoms, 4 k-points, bands at 2 k-points, cell with vacuum): 54 s on 32 vCPUs (AMD EPYC).", "HSE06 single point with band energies (48 atoms, 12 k-points, bands at 1 k-point): 25 s on 16 vCPUs (AMD EPYC).", "Together these used 4.8 vCPU-hours."]}}